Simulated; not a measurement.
{"property": "capture of carriers at a defect's level", "host": "SiGe, ordered as zinc blende (the real alloy is random)", "formula": "SiGe", "space_group": "F-43m", "defect": "B on a site of Si next to a vacancy of Si", "symbol": "B_Si–v_Si", "level": "(+1/0)", "series": ["Capture at the levels of B_Si–v_Si in SiGe, ordered as zinc blende (the real alloy is random)", "Capture at the (+1/0) level of B_Si in SiGe, ordered as zinc blende (the real alloy is random), alone and with a neighbouring defect", "Capture at the (+1/0) level of v_Si in SiGe, ordered as zinc blende (the real alloy is random), alone and with a neighbouring defect"], "method": "Every value is calculated by DFT, and not measured, in our plane-wave PAW DFT code. Each is under its method's name: the screened hybrid HSE06; DD-r²SCAN, which is r²SCAN with a share of 1/ε∞ = 0.081 of unscreened exact exchange; the middle-range hybrid HISS; or plain r²SCAN, whose gap is too narrow. The cell has 216 sites, on r²SCAN's lattice, with a shifted 2×2×2 k-mesh and smooth cutoffs centred on 360 eV (HSE06 and HISS) and 390 eV (DD-r²SCAN and r²SCAN). The defect's runs and the band edges take large frozen cores for Ge. Each charge's start came from a search of many sites, shapes and spins in r²SCAN and HSE06, on an earlier build. HSE06 relaxed those starts. To find two states that a downhill path joins, one charge's structure is then given the other charge and relaxed. Each method relaxed both states at those spins, and followed each along the line through the minima, with closed shells kept unpolarised. Lower electronic states were searched for at both minima's structures, and not at the other points. The points take a looser SCF tolerance than the default, which moved a test's energy by under 0.2 meV. Where the carrier leaves its orbital on the defect, the difference of the two curves is extended as a straight line. Levels have Kumagai and Oba's correction (Phys. Rev. B 89, 195205), and count from that method's own band edges. Cross-sections follow Alkauskas, Yan and Van de Walle (Phys. Rev. B 90, 075202), on each method's anharmonic curves. All take HSE06's electron–phonon coupling with the bands within 26 meV of the edge, uncorrected for the cell's charge, and a point charge's Sommerfeld factor at HSE06's harmonic mean mass. That analysis is by our own code. There is no spin–orbit coupling, dispersion term, vibrational entropy or narrowing of the gap by vibrations.", "lab_check": {"result": "This kind missed most of the marks that were set before it was compared with measurements. Only its levels passed. The figures are HSE06's, mostly for Si, Ge and GaN, and no gate oxide or silicon nitride was checked.", "levels": "Passed in HSE06 and DD-r²SCAN, and missed in the other two. 55 of 57 were found, and missed by 0.13 eV on average (10% of the gap), and by up to 0.67. DD-r²SCAN's missed by 0.13, HISS's by 0.18 and r²SCAN's by 0.28. Differences within a host missed by 0.14 eV, which is 90% of their mean size, though those over 0.2 eV had the right sign in 93% of pairs. The only three in oxides (Ga₂O₃ and ZnO) were all about 0.4 eV too shallow (34 to 71% of their depth). HSE06's gaps of GaN and AlN are 8% too narrow, and the other hybrids' 5 to 16% too wide. Oxides' gaps may be further off.", "relaxation_energies": "Missed. 20 were too large by 0.17 eV on average (53% of the measured mean), as an offset and not a factor, and the other hybrids' were larger still. In GaN about 0.07 eV of that comes from how the measured ones are defined. Changes within a host were good to 28%, and those over 0.1 eV had the right sign in 96% of pairs. Ten phonon energies were 37% too low, largely as they leave out the ions beyond the cell.", "light": "Missed. All 16 energies were too low, by 0.45 eV on average (17%; DD-r²SCAN's missed by 12% and HISS's by 11%) and by up to 1.3 in ZnO, though changes over 0.2 eV within a host all had the right sign. Ten widths in GaN were within 11% on average, but their order was unreliable.", "cross_sections": "Missed badly. 30 of 44 got a value. The 16 that release under three times their relaxation energy were off by a median factor of 10, and by up to 10⁵. The other 14 were off by a median factor of about 6,000, and by up to 10¹⁰ or more, nearly all too low, as were all 7 at attractive centres.", "barriers": "Missed. The cross-sections' own had a value for only 11, which missed by 0.02 eV on average, or as much as their size. Of the 16 classical barriers on the curves, 8 were under 0.1 eV, and the rest were 0.12 to 2.3 eV. So a high barrier or a small cross-section here doesn't show that the real capture is slow."}, "known_error": "A random sample, of 69 levels of 25 defects, was repeated in HSE06 in a cell about twice as large, at one k-point. In gaps over 2 eV the levels moved by 0.3% of the gap on average, the relaxation energies by 1.5% of their mean and the barriers by 5% of theirs. In narrower gaps those were 1.3%, 7% and 27%, the last mostly in a few cases. Cross-sections typically moved under twofold, but at worst by over 10⁵ (in Ge). By the later, fuller set of those repeats, about one in nine distances between the minima, and one in seven Huang–Rhys factors, moved by 10% or more. Searching 26 crossings in all coordinates changed their barriers by about 20% of their mean, and lowered 5 by over 0.1 eV. In a small cell, VASP's HSE06 repeated 172 sums of the two relaxation energies to 0.3% of their mean in the wider gaps, and to 0.5% in the narrower. In one more it ended in another electronic state, and was 55% higher. A barrier that rests on an extended curve is rough. Searching 61 defects again, with three times the random moves, found a lower state at 7 of their 183 stable charges (4%).", "definitions": "Q is the mass-weighted distance along the straight line from the higher charge's minimum (x = 0) to the lower's (x = 1). A charge's relaxation energy is its energy at the other's structure above its own minimum. Its phonon energy is from the cell's curvature along Q about that minimum, and its Huang–Rhys factor counts the phonons in its relaxation. A barrier on the curves is the least classical energy at which the two states meet, with the carrier at its band's edge. Tunnelling or a crossing off the line can make a real activation energy far lower, and a repulsive centre's field adds to it. Marcus's is (released − λ)²/4λ, for the mean relaxation energy λ, where the two are within twofold. A capture is inverted if it releases more than the final charge's relaxation energy. Light's energies are vertical ones, between the level and that band's edge. They're given where they lie in the gap and both charges keep the carrier on the defect, and don't show that it glows. A width is at half height, for a Gaussian. It takes one vibration along the line for all those in the cell, and so is narrower than they would give wherever soft and stiff ones both take part. A cross-section is for direct capture by many phonons alone, into one final structure, and is the coefficient over √(3kT/m), with the density-of-states mass. It leaves out capture through excited or hydrogen-like states, other vibrations, Auger capture and light, so a real one can be far larger. The carrier is taken to be in its band, though many oxides trap holes by themselves. A host's atom between the sites, with an empty site beside it, has sometimes just swung aside by about 1 Å, with its bonds whole. A small v is a vacancy.", "notes_with_values_in_HSE06_unless_they_name_another_method": ["Some of these results are doubtful; see the notes after them."], "band_gap_eV": {"HSE06": 1.09, "DD-r²SCAN": 1.1, "HISS": 1.35, "r²SCAN": 0.77}, "level_above_valence_band_eV": {"HSE06": 0.14, "DD-r²SCAN": 0.1, "HISS": 0.29, "r²SCAN": -0.03}, "distance_between_the_minima_u½Å": {"HSE06": 3.73, "DD-r²SCAN": 3.18, "HISS": 3.76, "r²SCAN": 1.99}, "longest_move_of_an_atom_Å": {"HSE06": 0.25, "DD-r²SCAN": 0.21, "HISS": 0.26, "r²SCAN": 0.13}, "states": [{"charge": 1, "net_spin_μB": 0, "structure_in_HSE06": "One B lies on a 4-fold site of Si, with 4 Ge at 2.07 to 2.19 Å. A 4-fold site of Si is empty, 3.96 Å from the B.", "relaxation_energy_eV": {"HSE06": 0.13, "DD-r²SCAN": 0.1, "HISS": 0.16, "r²SCAN": 0.05}, "phonon_energy_meV": {"HSE06": 10, "DD-r²SCAN": 10, "HISS": 10, "r²SCAN": 11}, "Huang_Rhys_factor": {"HSE06": 13.0, "DD-r²SCAN": 10.0, "HISS": 15.0, "r²SCAN": 4.9}}, {"charge": 0, "net_spin_μB": 1, "structure_in_HSE06": "One B lies on a 4-fold site of Si, with 4 Ge at 2.07 to 2.19 Å. A 4-fold site of Si is empty, 3.96 Å from the B.", "relaxation_energy_eV": {"HSE06": 0.11, "DD-r²SCAN": 0.08, "HISS": 0.08, "r²SCAN": 0.06}, "phonon_energy_meV": {"HSE06": 9, "DD-r²SCAN": 9, "HISS": 9, "r²SCAN": 11}, "Huang_Rhys_factor": {"HSE06": 13.0, "DD-r²SCAN": 8.9, "HISS": 8.9, "r²SCAN": 5.1}}], "electron_capture": {"reaction": "B_Si–v_Si(+1) + e⁻ → B_Si–v_Si(0)", "centre": "attractive", "energy_released_eV": {"HSE06": 0.95, "DD-r²SCAN": 1.0, "HISS": 1.06, "r²SCAN": 0.8}, "barrier_rests_on_an_extended_curve_in": "HSE06, DD-r²SCAN, HISS and r²SCAN", "barrier_on_the_curves_eV": {"HSE06": "2.0 to over 2.5, by where the extension begins", "DD-r²SCAN": "over 2.5", "HISS": "over 2.5", "r²SCAN": "over 2.5"}, "Marcus's_barrier_eV": {"HSE06": 1.42, "DD-r²SCAN": 2.22, "HISS": 1.81, "r²SCAN": "over 2.5"}, "emitted_light_eV": {"HSE06": 0.83, "DD-r²SCAN": 0.91, "HISS": 0.97, "r²SCAN": 0.74}, "its_width_at_0_K_eV": {"HISS": 0.06, "r²SCAN": 0.06}, "absorbed_light_that_frees_the_carrier_eV": {"HSE06": 1.07, "HISS": 1.22}, "doubts_on_the_cross_section": "An attractive centre often captures much faster through its hydrogen-like states.", "direct_multiphonon_cross_section_at_300_K_cm²": {"DD-r²SCAN": "under 1e-24", "HISS": "under 1e-24", "r²SCAN": "under 1e-24"}, "in_HSE06": {"coupling_eV_per_u½Å": 0.0058, "coupling_taken_at": "B_Si–v_Si(0)", "Sommerfeld_factor_at_300_K": 6.7}}, "hole_capture": {"reaction": "B_Si–v_Si(0) + h⁺ → B_Si–v_Si(+1)", "centre": "neutral", "energy_released_eV": {"HSE06": 0.14, "DD-r²SCAN": 0.1, "HISS": 0.29, "r²SCAN": -0.03}, "barrier_on_the_curves_eV": {"HSE06": 0.0, "DD-r²SCAN": 0.0, "HISS": 0.04, "r²SCAN": 0.03}, "Marcus's_barrier_eV": {"HSE06": 0.0, "DD-r²SCAN": 0.0, "HISS": 0.06, "r²SCAN": 0.03}, "emitted_light_eV": {"HISS": 0.13}, "its_width_at_0_K_eV": {"HISS": 0.09}, "absorbed_light_that_frees_the_carrier_eV": {"HSE06": 0.26, "DD-r²SCAN": 0.18, "HISS": 0.38}, "doubts_on_the_cross_section": "The coupling was taken at a minimum beyond the stretch over which the curves follow one orbital, so it may be another orbital's.", "direct_multiphonon_cross_section_at_300_K_cm²": {"HSE06": 3.3e-14, "DD-r²SCAN": 2.3e-14, "HISS": 1.3e-14}, "its_range_among_the_hybrids_in_decades": 0.4, "in_HSE06": {"coupling_eV_per_u½Å": 0.012, "coupling_taken_at": "B_Si–v_Si(+1)", "Sommerfeld_factor_at_300_K": 1.0, "coefficient_at_300_K_cm³_per_s": 5.8e-07, "cross_section_cm²": {"150 K": 6.3e-14, "450 K": 2.3e-14}, "its_activation_energy_near_300_K_eV": -0.02}}, "agreement_between_methods": {"the_level_lies": {"in the gap's lower half": "HSE06, DD-r²SCAN and HISS", "outside the gap": "r²SCAN"}, "the_lower_barrier_on_the_curves_is": {"the hole's": "DD-r²SCAN, HISS and r²SCAN"}, "the_electron's_capture_is": {"inverted": "HSE06, DD-r²SCAN, HISS and r²SCAN"}, "the_hole's_capture_is": {"inverted": "HSE06 and HISS", "not inverted": "DD-r²SCAN and r²SCAN"}, "range_of_λ_among_the_hybrids_as_percent_of_its_mean": 26}, "atoms_in_HSE06": {"orbital_that_takes_the_carrier": "By Löwdin's projections at x = 0.5 and one k-point, which can make like atoms differ, it has 33% on Ge5 (mostly p), 8% on Ge7 (mostly p) and 7% on Ge6 (mostly p), and 17% on the half of the atoms that is furthest from the defect.", "bonds_and_near_distances_that_change_most_Å_from_+1_to_0": ["Ge6–Ge7 3.863 → 3.371", "Ge1–Ge7 4.216 → 4.040", "Ge1–Ge6 4.216 → 4.041", "Si4–Ge7 2.410 → 2.474", "Si3–Ge6 2.410 → 2.474", "Si2–Ge9 2.440 → 2.413", "Si1–Ge8 2.440 → 2.413", "Ge7–Si6 2.395 → 2.420", "Ge6–Si5 2.395 → 2.420"], "shortest_distances_between_a_vacancy's_neighbours_Å": ["Ge–Ge 3.86 → 3.37 (3.92 in the perfect crystal)", "Ge–Ge 3.76 → 3.71 (3.92 in the perfect crystal)", "Ge–Ge 3.76 → 3.71 (3.92 in the perfect crystal)", "Ge–Ge 4.22 → 4.04 (3.92 in the perfect crystal)", "Ge–Ge 4.22 → 4.04 (3.92 in the perfect crystal)", "Ge–Ge 4.37 → 4.38 (3.92 in the perfect crystal)"], "columns": "atom | place at x = 0, in Å from the defect's middle | move to x = 1, in Å | moments at x = 0 and 1, in μB", "nearest_atoms": ["B1 | -1.40 1.40 -0.02 | 0.00 0.00 -0.01 | 0.00 0.00", "Ge1 | -0.35 0.35 1.43 | 0.01 -0.01 -0.02 | 0.00 0.00", "Ge2 | -2.64 0.14 -1.21 | 0.00 0.00 -0.02 | 0.00 0.00", "Ge3 | -0.14 2.64 -1.21 | 0.00 0.00 -0.02 | 0.00 0.00", "Ge4 | -2.64 2.64 1.30 | 0.00 0.00 -0.01 | 0.00 0.00", "Ge5 | 2.73 -2.73 1.27 | 0.02 -0.02 0.07 | 0.00 0.39", "Ge6 | 0.06 -2.79 -1.36 | 0.14 0.21 0.03 | 0.00 0.06", "Ge7 | 2.79 -0.06 -1.36 | -0.21 -0.14 0.03 | 0.00 0.06", "Si1 | 4.12 -1.38 2.73 | 0.03 -0.04 0.04 | 0.00 0.05", "Si2 | 1.38 -4.12 2.73 | 0.04 -0.03 0.04 | 0.00 0.05", "Si3 | -1.35 -4.14 0.06 | 0.09 0.09 -0.03 | 0.00 0.00", "Si4 | 4.14 1.35 0.06 | -0.09 -0.09 -0.03 | 0.00 0.00", "Si5 | 1.44 -4.17 -2.75 | -0.01 0.04 0.02 | 0.00 0.01", "Si6 | 4.17 -1.44 -2.75 | -0.04 0.01 0.02 | 0.00 0.01", "Ge8 | 5.53 -2.79 4.14 | 0.03 -0.01 0.03 | 0.00 0.04", "Ge9 | 2.79 -5.53 4.14 | 0.01 -0.03 0.03 | 0.00 0.04"]}, "curves_in_HSE06": {"columns": "x | Q in u½Å | the cell's energy in eV above its own minimum, of B_Si–v_Si(+1) | of B_Si–v_Si(0). Brackets mark a point that the curve leaves out, as one charge's electrons are changing their state there or before it, and a dash one that wasn't obtained.", "points": ["-3.46 | -12.91 | 2.602 | –", "-2.62 | -9.77 | 1.414 | –", "-1.81 | -6.75 | 0.630 | –", "-1.00 | -3.72 | 0.174 | (0.404)", "0.00 | 0.00 | 0.000 | (0.115)", "0.25 | 0.93 | 0.009 | 0.074", "0.50 | 1.86 | 0.034 | 0.033", "0.75 | 2.80 | 0.074 | 0.009", "1.00 | 3.73 | 0.125 | 0.000", "2.03 | 7.57 | 0.478 | 0.178", "2.79 | 10.42 | (1.104) | 0.750", "3.23 | 12.05 | (1.888) | 1.517", "3.61 | 13.45 | (3.115) | 2.731"]}, "host_crystal": {"primitive_cell_Å": ["2.7734 -2.7734 0.0000", "-2.7734 0.0000 -2.7734", "2.7734 2.7734 0.0000"], "supercell_matrix": [[3, 6, 3], [3, 0, 3], [3, 0, -3]], "nearest_image_Å": 16.6, "means_over_directions_in_HSE06": {"optical_permittivity": 12.37, "static_permittivity": 12.4}, "masses_of_one_band_and_valley_in_HSE06": {"electron": {"density_of_states": 0.33, "harmonic_mean": 0.26}, "hole": {"density_of_states": 0.46, "harmonic_mean": 0.16}}}, "notes_on_the_results": {"notes_with_values_in_HSE06_unless_they_name_another_method": ["The search for starts, in HSE06 or r²SCAN, met a state a little under its own lowest B_Si–v_Si(+1), at this charge or another, in which the host had rearranged further or another defect had formed. That state wasn't taken as a start.", "In HSE06 the range of the electron's barrier includes an extension from a point at which two orbitals seem to mix, which tends to be too high.", "In HSE06 and DD-r²SCAN the carrier changes its orbital on the defect between the minima. The curves keep to one orbital, so barriers beyond that change are less sure.", "In r²SCAN the level lies outside the gap, so one of the two charges would give up its carrier to a band."]}, "run_times": ["HSE06 relaxation and search for lower electronic states in our DFT code, 3 runs (215 atoms): 37 to 47 s each on one H100.", "HSE06 in our DFT code: both charges' relaxations, the points of both curves, and the searches for lower electronic states (215 atoms): 375 s on one H100.", "HSE06 relaxation of the perfect supercell, and band edges in the primitive cell, in our DFT code (216 atoms): 20 s on one H200.", "HSE06 electron–phonon couplings with the band edges in our DFT code (215 atoms): 307 s on one H100.", "DD-r²SCAN in our DFT code: both charges' relaxations, the points of both curves, and the searches for lower electronic states (215 atoms): 556 s on one H100.", "DD-r²SCAN relaxation of the perfect supercell, and band edges in the primitive cell, in our DFT code (216 atoms): 28 s on one H200.", "HISS in our DFT code: both charges' relaxations, the points of both curves, and the searches for lower electronic states (215 atoms): 510 s on one H100.", "HISS relaxation of the perfect supercell, and band edges in the primitive cell, in our DFT code (216 atoms): 24 s on one H200.", "r²SCAN in our DFT code: both charges' relaxations, the points of both curves, and the searches for lower electronic states (215 atoms): 3,328 s on 32 vCPUs (AMD EPYC 9755).", "r²SCAN relaxation of the perfect supercell, and band edges in the primitive cell, in our DFT code (216 atoms): 45 s on 32 vCPUs (AMD EPYC)."]}